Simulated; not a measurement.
{"formula": "SrNi2V2O8", "space_group": "I4_1cd", "property": "lattice thermal conductivity", "of": {"temperature_K": 300}, "method": {"name": "the phonons' Boltzmann equation with three-phonon, four-phonon and isotope scattering but none by spins, and wave-like tunnelling between branches, on forces from r²SCAN+U", "program": "The DFT code, phono3py 4.13 and FourPhonon 1.3, with our own scripts for the force constants", "known_error": "In our test of r²SCAN near 300 K on 44 crystals that are bonded in three dimensions, it lay typically 13% above single crystals' measured values and 50% above polycrystals', and one in ten was off by a factor of 2. None of those was a metal or a magnet, or held hydrogen."}, "notes": ["The conductivity is a mean over directions, for the perfect lattice as it is at 0 K, whether or not that survives to this temperature.", "The force constants were fitted to the forces in 36 randomly displaced supercells, with Born charges found by perturbation theory with PBEsol+U, on the crystal as relaxed in that, with a U of 6.2 eV on Ni and 2.4 eV on V.", "The forces are those of the antiferromagnetic state that was calculated, at 0 K. Heat that the spins carry is left out, and so is their scattering of phonons. That scattering would lower the lattice's part, above all where the spins are disordered. In our test at 300 K, MnF₂, MnO and MnTe, and NiO and Fe₂O₃ with a U, came out at 0.7 to 1.4 times their measured conductivities, but Cr₂O₃ at 3.4 times.", "The strongest bonds set the cubic forces' share, which says little of a loosely held atom.", "The carriers' medians are weighted by the heat that each mode carries, and that of the free path needn't be the product of the other two. These medians follow whichever modes still carry the heat, so more scattering can raise them.", "Branches are counted from the lowest at each wavevector.", "The phonons' mesh has 90 wavevectors, and a listed mode's share of the heat is that of all its equivalent wavevectors together. The modes nearest Γ also stand for the longer waves that the mesh misses, so their shares, and those of the lowest frequencies, depend on the mesh.", "Tunnelling between branches is in the conductivity, and is left out of the shares of the heat and of the medians.", "The heat capacity and the diffusivity too are the vibrations' alone.", "Wavevectors q are in the reciprocal axes of the conventional cell.", "The remaining notes are on the crystal's structure and ground state.", "In our tests on oxides of divalent Mn or Ni, the gap in r²SCAN with a U was mostly too narrow, by up to 1.8 eV.", "r²SCAN+U can choose the wrong magnetic order, or give one to a crystal that really has none."], "structure": {"cell": {"a": 12.179, "c": 8.335}, "sites": [["Sr", "8a", 0, 0, 0], ["Ni", "16b", 0.1666, 0.17, 0.2809], ["V", "16b", 0.0797, 0.2592, 0.9097], ["O", "16b", 0.0037, 0.3521, 0.5035], ["O", "16b", 0.0015, 0.171, 0.3088], ["O", "16b", 0.1605, 0.3314, 0.7741], ["O", "16b", 0.1573, 0.1795, 0.0401]], "relaxed_in": "r²SCAN+U (U = 2.4 eV on Ni and 1 eV on V)", "starting_structure": "a measured one from the Crystallography Open Database"}, "values": {"conductivity_W_per_m_K": 2.0, "conductivity_by_axis_W_per_m_K": {"a": 1.8, "b": 1.8, "c": 2.6}, "isotopically_pure_conductivity_W_per_m_K": 2.0, "conductivity_in_100_nm_grains_W_per_m_K": 1.7, "conductivity_by_axis_within_one_100_nm_grain_W_per_m_K": {"a": 1.5, "b": 1.5, "c": 2.1}, "frequency_below_which_heat_is_carried_in_100_nm_grains_cm-1": {"50%": 57, "90%": 244}, "percent_of_heat_by_the_lowest_three_branches_in_100_nm_grains": 59, "lattice_thermal_diffusivity_mm2_per_s": 0.78, "isochoric_heat_capacity_MJ_per_m3_K": 2.62, "heat_carriers": {"median_free_path_nm": 17, "median_speed_km_per_s": 2.6, "median_lifetime_ps": 6.5, "percent_of_heat_capacity_that_carries_half_the_heat": 0.43}, "frequency_below_which_heat_is_carried_cm-1": {"50%": 51, "90%": 199}, "percent_of_heat_by_frequency_cm-1": {"0 to 50": 47, "50 to 100": 27, "100 to 150": 11, "150 to 200": 5, "200 to 250": 2, "250 to 300": 3, "over 300": 5}, "percent_of_heat_by_branch": {"1": 26, "2": 25, "3": 16, "4": 3, "5": 0, "6": 1, "7 to 156": 29}, "modes_that_carry_the_most_heat": [{"branch": 3, "at": "q = (0, 0, 1/5)", "equivalent_wavevectors": 2, "frequency_cm-1": 44, "speed_km_per_s": 5.0, "lifetime_ps": 19, "percent_of_heat": 8.0}, {"branch": 2, "at": "q = (1/3, 0, 1/5)", "equivalent_wavevectors": 8, "frequency_cm-1": 39, "speed_km_per_s": 3.1, "lifetime_ps": 11, "percent_of_heat": 6.9}, {"branch": 1, "at": "q = (1/3, 0, 1/5)", "equivalent_wavevectors": 8, "frequency_cm-1": 38, "speed_km_per_s": 2.9, "lifetime_ps": 12, "percent_of_heat": 6.7}, {"branch": 1, "at": "q = (1/3, 0, 0)", "equivalent_wavevectors": 4, "frequency_cm-1": 29, "speed_km_per_s": 3.1, "lifetime_ps": 15, "percent_of_heat": 6.2}, {"branch": 3, "at": "q = (1/3, 0, 0)", "equivalent_wavevectors": 4, "frequency_cm-1": 52, "speed_km_per_s": 4.7, "lifetime_ps": 6.5, "percent_of_heat": 5.9}, {"branch": 2, "at": "q = (1/3, 0, 0)", "equivalent_wavevectors": 4, "frequency_cm-1": 30, "speed_km_per_s": 3.0, "lifetime_ps": 13, "percent_of_heat": 5.2}, {"branch": 1, "at": "q = (0, 0, 1/5)", "equivalent_wavevectors": 2, "frequency_cm-1": 27, "speed_km_per_s": 3.3, "lifetime_ps": 20, "percent_of_heat": 3.7}, {"branch": 2, "at": "q = (0, 0, 1/5)", "equivalent_wavevectors": 2, "frequency_cm-1": 27, "speed_km_per_s": 3.3, "lifetime_ps": 20, "percent_of_heat": 3.7}], "heat_capacity_weighted_anharmonic_linewidth_percent_of_frequency": 2.5, "cubic_forces_at_classical_thermal_displacements_percent_of_harmonic": 15, "four_phonon_percent_of_heat_carrying_phonons_scattering": 9, "tunnelling_percent_of_conductivity": 31}, "ground_state": {"method": "r²SCAN+U", "program": "dft", "energy_above_hull_meV_per_atom": 0, "magnetic_order": "antiferromagnetic"}, "notes_on_the_results": {"notes": ["The conductivity would be 7% higher without four-phonon scattering, and 1% higher in the relaxation-time approximation.", "Our own correction for the longest sound waves, which phono3py's mesh samples poorly, gives 14% of the conductivity.", "The grains' walls are taken to scatter every phonon. The conductivity in grains includes 0.63 W/(m K) of tunnelling, which was calculated again with the walls' scattering added to the modes' widths. The values by axis within one grain include tunnelling.", "Tunnelling isn't calculated again for the mean values without four-phonon scattering and with one isotope of each element, but is held at 0.63 W/(m K).", "By the fitted force constants, the lowest optical mode at Γ is 54 cm⁻¹, with 49% of its kinetic energy on Sr, 23% on O and 23% on V; and the lowest mode of the waves that double the cell, at q = (1/2, 1/2, 0), is 48 cm⁻¹, with 59% of its kinetic energy on Sr, 17% on O, 13% on V and 11% on Ni. A mode can be low because its atoms are heavy, so these shares needn't show which atom is held most loosely.", "A separate calculation of its harmonic spectrum, by frozen waves, found no imaginary mode at its own wavevectors."]}, "run_times": {"this_property": ["Drawing of randomly displaced supercells: 5 s on 4 vCPUs (Intel Xeon).", "r²SCAN+U single point, 40 runs (spin-polarised): from 47 s (156 atoms, 2 k-points) to 11 min (260 atoms, 4 k-points) on 16 vCPUs (Intel Xeon), summing to 2.0 h.", "PBEsol+U single point, 2 runs (52 atoms, spin-polarised): 26 s (3×3×3 k-mesh) and 62 s (81 k-points) on 16 vCPUs (AMD EPYC).", "PBEsol+U relaxation (52 atoms, 3×3×3 k-mesh, spin-polarised, 5 steps): 49 s on 16 vCPUs (AMD EPYC).", "PBEsol+U single point with band energies, 3 runs (52 atoms, 81 k-points, spin-polarised): from 60 s (bands at 14 k-points) to 1.7 min (bands at 26 k-points) on 16 vCPUs (AMD EPYC), summing to 4.3 min.", "PBEsol+U DFPT permittivity and Born charges with their ground state (52 atoms, 3×3×3 k-mesh, further k-points of its own for the field's response, spin-polarised): 11 s on one H100 GPU.", "phono3py and FourPhonon, phonon Boltzmann transport with three-phonon scattering and randomly sampled four-phonon processes, after a fit of force constants to given forces (52 atoms, 90 three-phonon q-points): 9.6 min on 16 vCPUs (AMD EPYC).", "Together these used 36 vCPU-hours and 11 s of an H100."]}}